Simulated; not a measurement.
{"formula": "Zr5As2Te4", "space_group": "R-3m", "property": "electric field gradients and quadrupole couplings", "method": {"name": "r²SCAN+rVV10", "program": "dft", "known_error": "In our tests on 74 crystals, 83 quadrupole couplings of various elements lay typically 10% from the measured ones, and within 25% four times in five, though small ones can be far off."}, "notes": ["The gradients are for atoms at rest. Vzz is the tensor's principal value of largest size. A coupling is the size of eQVzz/h, for the isotope's tabulated quadrupole moment Q (Stone, IAEA, INDC(NDS)-0833, 2021). A site's number counts its element's sites in the structure's order.", "Spin–orbit coupling is left out, which can move the gradients at and beside Te. In our tests it moved some heavy elements' by next to nothing, and Bi's in Bi₂Se₃ by over half."], "caution": "Some of these results are doubtful; see the notes after them.", "structure": {"cell": {"a": 3.878, "c": 61.804}, "sites": [["Zr", "3a", 0, 0, 0], ["Zr", "6c", 0, 0, 0.0626], ["Zr", "6c", 0, 0, 0.4437], ["As", "6c", 0, 0, 0.2473], ["Te", "6c", 0, 0, 0.1403], ["Te", "6c", 0, 0, 0.3637]], "relaxed_in": "r²SCAN+rVV10", "starting_structure": "a calculated one, made by putting other elements into a structure from the Materials Project or the Crystallography Open Database and relaxing it with the learned potential PET-OMat"}, "values": {"sites": {"Zr1": {"Vzz_1e21_V_per_m2": -1.71, "asymmetry": 0.0, "isotope": "91Zr", "quadrupole_coupling_size_MHz": 7.29, "highest_NQR_line_MHz": 2.19}, "Zr2": {"Vzz_1e21_V_per_m2": -1.09, "asymmetry": 0.0, "isotope": "91Zr", "quadrupole_coupling_size_MHz": 4.64, "highest_NQR_line_MHz": 1.39}, "Zr3": {"Vzz_1e21_V_per_m2": -2.44, "asymmetry": 0.0, "isotope": "91Zr", "quadrupole_coupling_size_MHz": 10.4, "highest_NQR_line_MHz": 3.11}, "As": {"Vzz_1e21_V_per_m2": 0.48, "asymmetry": 0.0, "Vzz_axis": "along c", "isotope": "75As", "quadrupole_coupling_size_MHz": 3.57, "highest_NQR_line_MHz": 1.79}, "Te1": {"Vzz_1e21_V_per_m2": -4.45, "asymmetry": 0.0}, "Te2": {"Vzz_1e21_V_per_m2": 5.05, "asymmetry": 0.0}}}, "ground_state": {"method": "r²SCAN+rVV10", "program": "dft", "energy_above_hull_meV_per_atom": 12, "magnetic_order": "none"}, "notes_on_the_results": {"notes": ["At As, a coarser mesh of k-points changes the gradient by 22%.", "By Löwdin's projections, As's p orbital along the axis of Vzz holds 1.30 electrons, and the two across it 1.29 each on average. These counts move charge from anions to cations, so they compare only between sites with like neighbours, and to about 0.03 electron. In our tests an imbalance of under 0.2 electron followed the gradient poorly.", "At Zr1, Zr2, Zr3, Te1 and Te2, a coarser mesh of k-points may change the gradient by up to a quarter, or by 0.04 × 10²¹ V/m² where it is small."]}, "run_times": {"this_property": ["r²SCAN+rVV10 single point with electric field gradients, 2 runs (11 atoms): 11 s (338 k-points) and 17 s (1,024 k-points) on 16 vCPUs (AMD EPYC).", "r²SCAN+rVV10 single point (11 atoms, 338 k-points): 14 s on 16 vCPUs (AMD EPYC).", "Together these used 11 vCPU-minutes."]}}